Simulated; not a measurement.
{"formula": "Sr2AgZn3", "space_group": "Cm", "property": "plasma frequency and Fermi velocity", "method": {"name": "r²SCAN", "program": "The DFT code and BoltzTraP2 26.3.1", "known_error": "In our tests on 28 metals, its plasma frequencies missed the measured ones by 13% in the median and were mostly too high, most of all in the magnets Fe and FeSn, at 1.7 and 2.6 times the measured."}, "notes": ["BoltzTraP2 interpolated the bands from 1062 irreducible k-points. The sums over the Fermi surface are at 300 K, without spin–orbit coupling. The plasma frequency is Drude's, unscreened. All electrons are taken to have one mean free path λ, which isn't calculated. Correlations that make electrons heavier are left out."], "structure": {"cell": {"a": 10.915, "b": 4.782, "c": 7.716, "beta": 134.72}, "sites": [["Sr", "2a", 0, 0, 0], ["Sr", "2a", 0.106, 0, 0.609], ["Ag", "2a", 0.3917, 0, 0.5787], ["Zn", "2a", 0.389, 0, 0.2057], ["Zn", "2a", 0.7104, 0, 0.3923], ["Zn", "2a", 0.725, 0, 0.0541]], "relaxed_in": "r²SCAN", "starting_structure": "a calculated one from the Open Quantum Materials Database"}, "values": {"plasma_frequency_eV": 3.56, "rms_fermi_velocity_1e5_m_per_s": 4.22, "resistivity_times_mean_free_path_1e-16_ohm_m2": 19.1, "lowest_plasma_frequency_eV": 3.18, "highest_plasma_frequency_eV": 4.1, "resistivity_times_mean_free_path_along_best_axis_1e-16_ohm_m2": 17.5, "resistivity_times_mean_free_path_along_worst_axis_1e-16_ohm_m2": 21.3}, "ground_state": {"method": "r²SCAN", "program": "dft", "energy_above_hull_meV_per_atom": 12, "magnetic_order": "none"}, "notes_on_the_results": {"notes": ["The plasma frequency is 4.10 eV along b, 3.32 at 12° from a and 3.18 at 12° from the normal to the ab plane, with a root mean square of 3.56. On their own k-mesh, these sums have 0.65 states per eV and atom at the Fermi level.", "The resistivity times λ is 17.5 × 10⁻¹⁶ Ω m² along b, 18.9 at 16° from a and 21.3 at 16° from the normal to the ab plane, with a harmonic mean of 19.1."]}, "run_times": {"this_property": ["r²SCAN single point with band energies (6 atoms, 320 k-points, bands at 143 k-points): 37 s on 4 vCPUs (AMD EPYC).", "r²SCAN single point with band energies, 4 runs (6 atoms, 320 k-points): from 18 s (bands at 320 k-points) to 25 s (bands at 1,062 k-points) on 16 vCPUs (AMD EPYC), summing to 85 s.", "BoltzTraP2, band interpolation and Boltzmann transport, 3 runs (6 atoms, 5 bands): from 6 s (143 irreducible k-points) to 12 s (1,062 irreducible k-points) on 4 vCPUs (AMD EPYC), summing to 25 s.", "Together these used 27 vCPU-minutes."]}}